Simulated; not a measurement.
{"formula": "Co3AuSb12", "space_group": "R-3", "property": "Bader charges", "method": {"name": "r²SCAN+rVV10, with Bader's analysis of the density", "program": "our DFT code", "known_error": "In our tests on over 100 crystals, our DFT code's and VASP's mean charges of an element differed by 0.01 e in the median, and by about 0.3 e at most, in perchlorates, where our DFT code's match a calculation with all the electrons."}, "notes": ["Sites are numbered by element in the order of the structure's list, and are given only where an element's atoms differ by 0.05 e or more.", "A Bader charge is not an oxidation state: in a salt it's usually smaller, and in an alloy it also counts how the atoms share the space.", "Our own script averages the atoms' charges, and gives any maximum of the density on a bond between two like atoms of a non-metal or metalloid to those atoms.", "Electrons between the atoms, as in an electride, count as an atom's unless the density has a maximum there.", "The values leave out spin–orbit coupling.", "The remaining notes are on the crystal's structure and ground state.", "r²SCAN puts the magnetic metals Cr, Fe and Co too low in energy beside many of their compounds, so one that has been made can seem unstable, most of all where that element is among its competing phases."], "caution": "The crystal's structure or ground state is in some doubt; see the notes after the results.", "structure": {"cell": {"a": 13.046, "c": 7.914}, "sites": [["Co", "9d", 0.5, 0, 0.5], ["Au", "3b", 0, 0, 0.5], ["Sb", "18f", 0.0073, 0.1833, 0.3224], ["Sb", "18f", 0.0572, 0.7836, 0.115]], "relaxed_in": "r²SCAN+rVV10", "starting_structure": "a calculated one, made by putting other elements into a structure from the Materials Project or the Crystallography Open Database and relaxing it with the learned potential PET-OMat"}, "values": {"mean_charges_e": {"Co": -0.22, "Au": -0.71, "Sb": 0.11}, "charges_of_unlike_sites_e": {"Sb1": 0.15, "Sb2": 0.08}, "mean_basin_volumes_Å3": {"Co": 13.8, "Au": 23.7, "Sb": 26.8}}, "ground_state": {"method": "r²SCAN+rVV10", "program": "our DFT code", "energy_above_hull_meV_per_atom": 49, "magnetic_order": "ferromagnetic", "kind_of_order_is_decided_in_this_method": false}, "notes_on_the_results": {"notes": ["The remaining notes are on the crystal's structure and ground state.", "The magnetic order is undecided, since the lowest states are too close to rank with confidence. DFT often gives a metal weak moments that the real one lacks, so this one's may not be real."]}, "run_times": {"this_property": ["Our DFT code, r²SCAN+rVV10 single point with Bader charges (16 atoms, 256 k-points, spin-polarised): 2.3 min on 16 vCPUs (Intel Xeon)."]}}